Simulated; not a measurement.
{"series": "Cl on the dangling bonds in a stack of Si₄O₅N₂ on Si(001)", "what_changes": "the site", "about": "These values are gathered from the members' own records, and the series may have further members that aren't given here. A pair of members is compared in the methods that have both. The methods disagree on it if two put it in opposite orders, each by more than any stated margin, and it's otherwise too close to tell if one is within that margin. Signs are counted likewise. A percentage is null where the mean size is within the margin. Agreement between methods doesn't show that they're right.", "quantities": [{"quantity": "the binding energy against the free atoms or radicals, in eV, with the Fermi level at mid-gap in Si", "methods_and_checks": ["Plane-wave PAW DFT, with waves that fade out about a cutoff of 510 eV and end at 561, the one k-point (¼, ¼, ¼) and 0.01 eV of Gaussian smearing. The meta-GGA r²SCAN and the screened hybrid HSE06 each relaxed all the atoms, at a fixed lattice. The learned potential PET-MAD proposed the forms. Each defect is in its lowest held charge, and a group such as OH is whole unless a note says otherwise. A layer's band edges are calculated apart, in the same functional on a k-mesh, and lined up by the potential at its inner atoms. They are the bulk material's, and lack a thin layer's confinement, though a monolayer's are those of the lone sheet. A crystal's have r²SCAN's shift from spin–orbit coupling, which nothing else has, and a glass's lie in the tails of its bands. Against 10 measured activation energies of H₂'s reaction with dangling bonds and of the H's loss, with zero-point terms, HSE06 was 0.35 eV off on average (16% of their size). That missed our marks, but beat predicting no change between like cases. The others' mean misses were: HISS 0.36 eV (17%), r²SCAN 0.39 eV (18%). At the Si and Ge of a channel, its barriers counted from H₂ in the gas were on average 0.33 eV too low (21%), and its energies to free an H atom 0.48 eV too high (18%). Some of the measured barriers count from H₂ dissolved in the oxide, which could move that first error by 0.1 eV (6%) either way. Those are all in Si, SiGe, SiC or SiO₂, and no other material's, passivant's or step's energy was checked. r²SCAN's anharmonic X–H stretches were on average 2.6% from 12 measured ones, some of them on free surfaces. That failed our check, as it did no better between like cases than predicting no change. Against 10 measured levels of dangling bonds at Si and SiC under SiO₂, HSE06 was 0.58 eV off on average (28% of the gap). That failed our check, as it did no better between like cases than predicting no change. On Si its +1/0 levels were on average 0.31 eV too low (28%), and its 0/−1 levels 0.13 eV too high (12%). On SiC those of a C adatom over a second-layer C, which may not be the measured centre, were 2.01 eV too high (62%). Against 46 measured levels of main-group defects in bulk crystals, placed in the middle of such stacks' channels, HSE06 gave a value for 43, and was 0.13 eV off on average (7% of the gap). That missed our marks, but beat predicting no change between like cases. Against 24 measured levels of transition metals placed likewise, HSE06 was 0.18 eV off on average (13% of the gap). That passed our check. Against 9 measured levels in insulators, which are less surely assigned, HSE06 gave a value for 7, and was 0.54 eV off on average (8% of the insulator's calculated gap), mostly too low. That missed our marks, but beat predicting no change between like cases. Against 36 measured valence offsets at insulators, HSE06 was 0.73 eV off on average (36% of their size), mostly too low. That missed our marks, but beat predicting no change between like cases. HSE06's isotropic hyperfine couplings were a median of 22% from 9 measured ones. That missed our marks, but beat predicting no change between like cases."], "members": [{"member": "a dangling bond on N, backed by two Si, at H144, 4.5 Å into the amorphous Si₄O₅N₂ from interface 2, Si(001) under Si₄O₅N₂", "note": "At mid-gap HSE06 has the charge −1 when bare, and 0 with the passivant. The stack was built round an H atom at this site, so a larger passivant may have less room than one that was there as the insulator grew.", "HSE06": 1.52, "HISS": 1.61, "r²SCAN": 1.45}, {"member": "a dangling bond on Si, backed by three Si (a centre of the Pb family), at H119, 0.9 Å into the Si from interface 1, Si(001) under Si₄O₅N₂", "note": "The stack was built round an H atom at this site, so a larger passivant may have less room than one that was there as the insulator grew.", "HSE06": 2.24, "HISS": 2.19, "r²SCAN": 2.3}, {"member": "a dangling bond on Si, backed by three Si (a model of the Pb1 centre), at H122, 1.1 Å into the Si from interface 2, Si(001) under Si₄O₅N₂", "note": "The stack was built round an H atom at this site, so a larger passivant may have less room than one that was there as the insulator grew.", "HSE06": 2.57, "HISS": 2.6, "r²SCAN": 2.7}, {"member": "a dangling bond on Si, backed by two N and one O, at H148, 4.1 Å into the amorphous Si₄O₅N₂ from interface 1, Si(001) under Si₄O₅N₂", "note": "The stack was built round an H atom at this site, so a larger passivant may have less room than one that was there as the insulator grew.", "HSE06": 2.37, "HISS": 2.45, "r²SCAN": 2.48}, {"member": "a dangling bond on Si, backed by two N and one O, at H150, 1.9 Å into the amorphous Si₄O₅N₂ from interface 1, Si(001) under Si₄O₅N₂", "note": "At mid-gap HSE06 has the charge +1 when bare, and 0 with the passivant. The stack was built round an H atom at this site, so a larger passivant may have less room than one that was there as the insulator grew.", "HSE06": 3.79, "HISS": 3.82, "r²SCAN": 4.15}], "agreement": {"margin": 0.05, "all methods": {"on_each_member's_sign": {"agree": 5, "disagree": 0}, "on_each_pair's_order": {"agree": 10, "disagree": 0}}, "HISS against HSE06": {"on_each_member's_sign": {"agree": 5, "disagree": 0}, "on_each_pair's_order": {"agree": 10, "disagree": 0}, "mean_difference": 0.036, "mean_absolute_difference_as_percent_of_the_mean_size": 2.2, "mean_absolute_difference_in_changes_between_members_as_percent_of_their_mean_size": 6.8}, "r²SCAN against HSE06": {"on_each_member's_sign": {"agree": 5, "disagree": 0}, "on_each_pair's_order": {"agree": 10, "disagree": 0}, "mean_difference": 0.118, "mean_absolute_difference_as_percent_of_the_mean_size": 5.8, "mean_absolute_difference_in_changes_between_members_as_percent_of_their_mean_size": 19.1}}}, {"quantity": "the energy that passivation takes up, in eV, with atoms exchanged with their elements and the Fermi level at mid-gap in Si", "methods_and_checks": ["Plane-wave PAW DFT, with waves that fade out about a cutoff of 510 eV and end at 561, the one k-point (¼, ¼, ¼) and 0.01 eV of Gaussian smearing. The meta-GGA r²SCAN and the screened hybrid HSE06 each relaxed all the atoms, at a fixed lattice. The learned potential PET-MAD proposed the forms. Each defect is in its lowest held charge, and a group such as OH is whole unless a note says otherwise. A layer's band edges are calculated apart, in the same functional on a k-mesh, and lined up by the potential at its inner atoms. They are the bulk material's, and lack a thin layer's confinement, though a monolayer's are those of the lone sheet. A crystal's have r²SCAN's shift from spin–orbit coupling, which nothing else has, and a glass's lie in the tails of its bands. Against 10 measured activation energies of H₂'s reaction with dangling bonds and of the H's loss, with zero-point terms, HSE06 was 0.35 eV off on average (16% of their size). That missed our marks, but beat predicting no change between like cases. The others' mean misses were: HISS 0.36 eV (17%), r²SCAN 0.39 eV (18%). At the Si and Ge of a channel, its barriers counted from H₂ in the gas were on average 0.33 eV too low (21%), and its energies to free an H atom 0.48 eV too high (18%). Some of the measured barriers count from H₂ dissolved in the oxide, which could move that first error by 0.1 eV (6%) either way. Those are all in Si, SiGe, SiC or SiO₂, and no other material's, passivant's or step's energy was checked. r²SCAN's anharmonic X–H stretches were on average 2.6% from 12 measured ones, some of them on free surfaces. That failed our check, as it did no better between like cases than predicting no change. Against 10 measured levels of dangling bonds at Si and SiC under SiO₂, HSE06 was 0.58 eV off on average (28% of the gap). That failed our check, as it did no better between like cases than predicting no change. On Si its +1/0 levels were on average 0.31 eV too low (28%), and its 0/−1 levels 0.13 eV too high (12%). On SiC those of a C adatom over a second-layer C, which may not be the measured centre, were 2.01 eV too high (62%). Against 46 measured levels of main-group defects in bulk crystals, placed in the middle of such stacks' channels, HSE06 gave a value for 43, and was 0.13 eV off on average (7% of the gap). That missed our marks, but beat predicting no change between like cases. Against 24 measured levels of transition metals placed likewise, HSE06 was 0.18 eV off on average (13% of the gap). That passed our check. Against 9 measured levels in insulators, which are less surely assigned, HSE06 gave a value for 7, and was 0.54 eV off on average (8% of the insulator's calculated gap), mostly too low. That missed our marks, but beat predicting no change between like cases. Against 36 measured valence offsets at insulators, HSE06 was 0.73 eV off on average (36% of their size), mostly too low. That missed our marks, but beat predicting no change between like cases. HSE06's isotropic hyperfine couplings were a median of 22% from 9 measured ones. That missed our marks, but beat predicting no change between like cases."], "members": [{"member": "a dangling bond on N, backed by two Si, at H144, 4.5 Å into the amorphous Si₄O₅N₂ from interface 2, Si(001) under Si₄O₅N₂", "note": "At mid-gap HSE06 has the charge −1 when bare, and 0 with the passivant. The stack was built round an H atom at this site, so a larger passivant may have less room than one that was there as the insulator grew.", "HSE06": -0.21, "HISS": -0.41, "r²SCAN": -0.16}, {"member": "a dangling bond on Si, backed by three Si (a centre of the Pb family), at H119, 0.9 Å into the Si from interface 1, Si(001) under Si₄O₅N₂", "note": "The stack was built round an H atom at this site, so a larger passivant may have less room than one that was there as the insulator grew.", "HSE06": -0.93, "HISS": -0.98, "r²SCAN": -1.0}, {"member": "a dangling bond on Si, backed by three Si (a model of the Pb1 centre), at H122, 1.1 Å into the Si from interface 2, Si(001) under Si₄O₅N₂", "note": "The stack was built round an H atom at this site, so a larger passivant may have less room than one that was there as the insulator grew.", "HSE06": -1.26, "HISS": -1.4, "r²SCAN": -1.4}, {"member": "a dangling bond on Si, backed by two N and one O, at H148, 4.1 Å into the amorphous Si₄O₅N₂ from interface 1, Si(001) under Si₄O₅N₂", "note": "The stack was built round an H atom at this site, so a larger passivant may have less room than one that was there as the insulator grew.", "HSE06": -1.06, "HISS": -1.24, "r²SCAN": -1.19}, {"member": "a dangling bond on Si, backed by two N and one O, at H150, 1.9 Å into the amorphous Si₄O₅N₂ from interface 1, Si(001) under Si₄O₅N₂", "note": "At mid-gap HSE06 has the charge +1 when bare, and 0 with the passivant. The stack was built round an H atom at this site, so a larger passivant may have less room than one that was there as the insulator grew.", "HSE06": -2.48, "HISS": -2.61, "r²SCAN": -2.86}], "agreement": {"margin": 0.05, "all methods": {"on_each_member's_sign": {"agree": 5, "disagree": 0}, "on_each_pair's_order": {"agree": 10, "disagree": 0}}, "HISS against HSE06": {"on_each_member's_sign": {"agree": 5, "disagree": 0}, "on_each_pair's_order": {"agree": 10, "disagree": 0}, "mean_difference": -0.14, "mean_absolute_difference_as_percent_of_the_mean_size": 11.8, "mean_absolute_difference_in_changes_between_members_as_percent_of_their_mean_size": 7.2}, "r²SCAN against HSE06": {"on_each_member's_sign": {"agree": 5, "disagree": 0}, "on_each_pair's_order": {"agree": 10, "disagree": 0}, "mean_difference": -0.134, "mean_absolute_difference_as_percent_of_the_mean_size": 13.0, "mean_absolute_difference_in_changes_between_members_as_percent_of_their_mean_size": 19.1}}}]}